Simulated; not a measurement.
{"formula": "Y3ScC2", "space_group": "C2/m", "property": "magnetic moments under pressure", "method": {"name": "r²SCAN+rVV10, from cells of slightly less and more volume with the shape and atoms relaxed, at 0 K", "program": "dft", "known_error": "In our tests of r²SCAN on three strongly magnetic metals, the net moment's fall with pressure was within 12% of the measured one in two of them, but three times too small in YFe₂, and in 29 crystals whose d ln m/d ln V was 1 or more, another meta-GGA found no magnetic order in half, and typically differed by a factor of two in the rest."}, "notes": ["Its molecules, chains or layers are only weakly bound to one another, so the modulus, and any slope per GPa, is rough.", "The remaining notes are on the crystal's structure and ground state.", "r²SCAN+rVV10 can give a metal moments that are too large, or that the real one lacks, and can choose the wrong order."], "caution": "Some of these results are doubtful; see the notes after them.", "structure": {"cell": {"a": 15.675, "b": 3.544, "c": 12.248, "beta": 130.19}, "sites": [["Y", "4i", 0.1351, 0, 0.4512], ["Y", "4i", 0.1379, 0, 0.9465], ["Y", "4i", 0.3624, 0, 0.8006], ["Sc", "4i", 0.3486, 0, 0.2911], ["C", "4i", 0.2452, 0, 0.8671], ["C", "4i", 0.2522, 0, 0.3744]], "relaxed_in": "r²SCAN+rVV10", "starting_structure": "a calculated one from the Alexandria database"}, "values": {"log_moment_slope_with_log_volume": null, "hydrostatic_bulk_modulus_GPa": 65.8}, "ground_state": {"method": "r²SCAN+rVV10", "program": "dft", "energy_above_hull_meV_per_atom": 23, "magnetic_order": "ferromagnetic", "kind_of_order_is_decided_in_this_method": false}, "notes_on_the_results": {"notes": ["With 2% less and more volume (steps of 0.02 in ln V), and the shape and atoms relaxed, in the same magnetic order, the pressure changes by +1.37 and −1.26 GPa, which is a bulk modulus of 65.8 GPa. Each 1% of volume changes a by 0.37%, b by 0.26% and c by 0.25%, and the angles too.", "The integral of the spin density's size, which is 0.17 μB per atom, changes by +0.95% when squeezed and by −0.34% when stretched. Those make no single slope, as where the spin state changes. The squeezed side alone gives a d ln m/d ln V of −0.48 and the stretched side −0.17, and neither counts as a result."]}, "run_times": {"this_property": ["r²SCAN+rVV10 relaxation in a fixed cell, 7 runs (12 atoms, 400 k-points, spin-polarised): from 64 s (3 steps) to 2.1 min (4 steps) on 16 vCPUs (AMD EPYC), summing to 11 min."]}}